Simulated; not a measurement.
{"formula": "Hf3ZrO8", "space_group": "P1", "property": "point defect", "of": {"defect": "Hf on Zr's site"}, "method": {"name": "HSE06 supercell at one k-point, with the atoms held where r²SCAN left them after a search in PBEsol, and corrected for its size", "program": "VASP 6.6.1, with our DFT code for the band gap and the permittivities, and pydefect 0.10.1 for the correction", "known_error": "This sort of defect wasn't checked systematically, but donors' levels deeper than 0.1 eV were 0.3 eV from measured ones on average, and anion vacancies' 0.5 eV."}, "notes": ["Charges from +2 to −2 were calculated, in a supercell of 96 atoms whose images lie 10.5 Å apart. There, at one mean-value k-point, away from Γ, VASP relaxed 15 defect structures with PBEsol, and then, with r²SCAN, the best at each charge that the defect held. A relaxation stops, often at its first step in the second functional, once it is predicted to gain under 4 meV more in the first or 8 meV in the second, and that gain is counted. One that runs out of steps may have up to 50 meV left. The size correction (after Kumagai and Oba) uses a static permittivity of 20 to 25 by axis.", "Where Hf has a partly filled d or f shell, its levels are less sure, since its structures and spins are r²SCAN's, and a hybrid too can misplace such a shell.", "An electron that might trap itself beside it wasn't sought. This Hf has no valence electron left to give once the defect's charge is 0, so at +2 the further holes are on the host's atoms, some of which may have formed a new bond. Only the nearest neighbours are listed, so longer bonds may be left out.", "The remaining notes are on the crystal's structure and ground state.", "The gap in r²SCAN is typically 20 to 30% too narrow, by our tests."], "caution": "Some of these results are doubtful; see the notes after them.", "structure": {"cell": {"a": 5.041, "b": 5.069, "c": 5.256, "alpha": 90.09, "beta": 90.01, "gamma": 90.15}, "sites": [["Hf", "1a", 0, 0, 0], ["Hf", "1a", 0, 0.5007, 0.4353], ["Hf", "1a", 0.5346, 0.5004, 0.9356], ["Zr", "1a", 0.5329, 0.0008, 0.4989], ["O", "1a", 0.1954, 0.1417, 0.3358], ["O", "1a", 0.2008, 0.6429, 0.1035], ["O", "1a", 0.3369, 0.1406, 0.8374], ["O", "1a", 0.3373, 0.6371, 0.6027], ["O", "1a", 0.7301, 0.2514, 0.1981], ["O", "1a", 0.7312, 0.7498, 0.2353], ["O", "1a", 0.8069, 0.2504, 0.7001], ["O", "1a", 0.8076, 0.7491, 0.7367]], "relaxed_in": "r²SCAN", "starting_structure": "an ordered model of a disordered alloy, made by putting other elements into a structure from the Materials Project or the Crystallography Open Database and relaxing it with the learned potential PET-OMat"}, "values": {"host_band_gap_eV": 5.78, "stable_charges": null, "transition_levels": [{"charges": "+2/0", "above_valence_band_eV": null, "below_conduction_band_eV": null}]}, "ground_state": {"method": "r²SCAN", "program": "our DFT code", "energy_above_hull_meV_per_atom": 20, "magnetic_order": "none"}, "repeats": [{"of": "the study of a defect in HSE06", "report": ["Where the record gives no value, any figure that this repeat has for it isn't a value either.", "Our DFT code repeated one HSE06 run for each charge that counts, on the structure that was picked from VASP's runs, with its own PAW files. Counting from the valence-band top, it has (+2/0) at 0.58 eV (0.59 eV). VASP's values are in brackets. The gap, the step from the supercell's k-point to the true valence-band top and the permittivity weren't repeated. Our DFT code's orbitals weren't examined, so VASP's runs decide which states count.", "VASP finds no acceptor level, and the states that our DFT code repeated give none.", "The repeat doesn't remove any doubt that the notes give."], "run_times": {"this_calculation": ["Our DFT code, HSE06 single point, 4 runs (96 atoms, 1 k-point): from 99 s (charged cell) to 4.0 min (spin-polarised, charged cell) on 16 vCPUs (AMD EPYC), summing to 8.9 min.", "pydefect, finite-size charge corrections, 2 runs: 2 s each on 4 vCPUs (AMD EPYC).", "Our DFT code, r²SCAN single point with band energies (12 atoms, 128 k-points, bands at 26 k-points): 20 s on 4 vCPUs (AMD EPYC).", "Together these used 2.4 vCPU-hours."]}}], "notes_on_the_results": {"notes": ["VASP then ran HSE06 on three of the defect's structures and on the perfect cell, with the atoms held. Those are the states that were stable in r²SCAN or might become so, and the hybrid hasn't tested any other charge. The valence-band top is the perfect cell's highest level, moved by r²SCAN's step from its k-point to the true top, and the gap of 5.8 eV is HSE06's by our DFT code. These values leave out spin–orbit coupling, which narrows the ground state's gap by 0.03 eV.", "The study in r²SCAN has these doubts. A hole traps itself beside it by 0.59 eV, and in the perfect crystal by 0.54 eV, so the defect hardly binds it, and the energy and levels at a charge of +1 aren't counted. Whether a charge more positive than 0 is stable isn't known, since that turns on an energy that this method can't give. The hybrid ran only on its structures, so a level beside a charge of +1 isn't settled here either.", "As the Fermi level rises through the gap, the defect's charge seems to go from +2 to 0. (+2/0) isn't settled, and came out 0.59 eV above the valence-band top and 5.19 eV below the conduction-band bottom. It takes more than one electron at once (negative U), and there the charge +1 lies 0.25 eV higher. No negative state was found to be stable in the gap.", "Counting from the valence-band top, the study from r²SCAN's energies, in the same gap, has (+2/+1) unsettled at 0.35 eV; (+1/0) at 0.59 eV. That study's energy at a charge of +1 isn't plain r²SCAN's, whose self-interaction tends to spread a carrier. The trapped hole's energy is taken from its orbital, as calculated in the same structure without that carrier. Not all of that study's levels are settled.", "At a charge of 0, it has 7 O at 2.04 to 2.26 Å, where Zr had 7 O at 2.04 to 2.26 Å. At a charge of +2, it has 7 O at 2.00 to 2.28 Å, where Zr had 7 O at 2.04 to 2.26 Å, and lies 0.3 Å off the site, and one O atom has moved 0.9 Å off its site.", "At a charge of +2, HSE06 leaves a force of 1.2 eV/Å, net of any in the perfect cell, on an atom, so that state might gain up to some tenths of an eV by relaxing. With self-interaction taken out, the study in r²SCAN traps a hole 0.59 eV from the valence-band top, at a charge of +1. Methods can differ by half an eV or more on such a carrier, even on one structure.", "HSE06 often makes so wide a gap too narrow, by a few tenths of an eV or, in the widest, by over 2 eV, so levels may lie further from one edge or both than is given, and one just inside the true gap may be missed."]}, "run_times": {"this_property": ["Our DFT code, r²SCAN single point (12 atoms, 90 k-points): 11 s on 4 vCPUs (AMD EPYC).", "Our DFT code, HSE06 single point with band energies (12 atoms, 36 k-points, bands at 2 k-points): 37 s on 16 vCPUs (AMD EPYC).", "Our DFT code, r²SCAN single point with band energies (12 atoms, 128 k-points, bands at 4 k-points): 13 s on 4 vCPUs (AMD EPYC).", "Our DFT code, r²SCAN DFPT Γ-point phonons, permittivity and Born charges with their ground state (12 atoms, 90 k-points, 90-point k-mesh for the density and further k-points of its own for the field's response): 76 s on 16 vCPUs (Intel Xeon).", "pydefect, finite-size charge corrections, 21 runs: 2 to 3 s each on 4 vCPUs, summing to 59 s.", "Its runs, timed or not, include those on the perfect crystal, and the semilocal search for the defect's structures."]}}